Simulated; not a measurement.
{"formula": "Mo3Al8", "space_group": "C2/m", "property": "lattice thermal conductivity", "of": {"temperature_K": 600}, "method": {"name": "the phonons' Boltzmann equation with three-phonon, four-phonon and isotope scattering but none by electrons, and wave-like tunnelling between branches, on forces from r²SCAN", "program": "The DFT code, phono3py 4.13 and FourPhonon 1.3, with our own scripts for the force constants", "known_error": "In our test of r²SCAN near 300 K on 44 crystals that are bonded in three dimensions, it lay typically 13% above single crystals' measured values and 50% above polycrystals', and one in ten was off by a factor of 2. None of those was a metal or a magnet, or held hydrogen."}, "notes": ["The conductivity is a mean over directions, for the perfect lattice as it is at 0 K, whether or not that survives to this temperature.", "The force constants were fitted to the forces in 128 randomly displaced supercells, without the long-range forces of Born charges, which need a gap.", "In r²SCAN the crystal has no gap, or one of under 0.1 eV. Heat that electrons carry, which is most of a good metal's, is left out, and so is their scattering of phonons. In our test, InAs, InSb and black phosphorus, whose calculated gaps are under 0.1 eV, came within 13% of their measured conductivities. Cu, TiC and θ-TaN came within 15% of the lattice's part in published calculations that have that scattering, but W was 4 times as high. Al was about 2 to 3.5 times as high as published even without it.", "The strongest bonds set the cubic forces' share, which says little of a loosely held atom.", "The carriers' medians are weighted by the heat that each mode carries, and that of the free path needn't be the product of the other two. These medians follow whichever modes still carry the heat, so more scattering can raise them.", "Branches are counted from the lowest at each wavevector.", "The phonons' mesh has 750 wavevectors, and a listed mode's share of the heat is that of all its equivalent wavevectors together. The modes nearest Γ also stand for the longer waves that the mesh misses, so their shares, and those of the lowest frequencies, depend on the mesh.", "Tunnelling between branches is in the conductivity, and is left out of the shares of the heat and of the medians. Tunnelling isn't calculated again for any figure in grains, with one isotope or without four-phonon scattering.", "The grains' walls are taken to scatter every phonon.", "The heat capacity and the diffusivity too are the vibrations' alone.", "The supercells' electrons are smeared by 0.2 eV, which weakens any anomaly that comes from the Fermi surface.", "Wavevectors q are in the reciprocal axes of the conventional cell."], "caution": "The crystal's structure or ground state is in some doubt; see the notes after the results.", "structure": {"cell": {"a": 9.175, "b": 3.632, "c": 10.026, "beta": 100.91}, "sites": [["Mo", "2a", 0, 0, 0], ["Mo", "4i", 0.0947, 0, 0.6595], ["Al", "4i", 0.1865, 0, 0.2777], ["Al", "4i", 0.2724, 0, 0.9098], ["Al", "4i", 0.3681, 0, 0.5417], ["Al", "4i", 0.4603, 0, 0.1795]], "relaxed_in": "r²SCAN", "starting_structure": "a calculated one from the Materials Project"}, "values": {"conductivity_W_per_m_K": 6.8, "conductivity_by_axis_W_per_m_K": {"a": 6.8, "b": 7.5, "c": 6.4}, "principal_conductivities_W_per_m_K": [5.7, 7.2, 7.5], "isotopically_pure_conductivity_W_per_m_K": 6.9, "conductivity_in_100_nm_grains_W_per_m_K": 5.4, "lattice_thermal_diffusivity_mm2_per_s": 2.6, "isochoric_heat_capacity_MJ_per_m3_K": 2.67, "heat_carriers": {"median_free_path_nm": 17, "median_speed_km_per_s": 4.2, "median_lifetime_ps": 3.8, "percent_of_heat_capacity_that_carries_half_the_heat": 1.6}, "frequency_below_which_heat_is_carried_cm-1": {"50%": 114, "90%": 253}, "percent_of_heat_by_frequency_cm-1": {"0 to 50": 15, "50 to 100": 27, "100 to 150": 29, "150 to 200": 14, "200 to 250": 5, "250 to 300": 6, "over 300": 5}, "percent_of_heat_by_branch": {"1": 20, "2": 18, "3": 24, "4": 8, "5": 7, "6": 3, "7 to 33": 19}, "modes_that_carry_the_most_heat": [{"branch": 3, "at": "q = (0, 1/15, 0)", "equivalent_wavevectors": 2, "frequency_cm-1": 43, "speed_km_per_s": 7.0, "lifetime_ps": 28, "percent_of_heat": 2.3}, {"branch": 3, "at": "q = (1/5, 0, 0)", "equivalent_wavevectors": 2, "frequency_cm-1": 58, "speed_km_per_s": 7.6, "lifetime_ps": 17, "percent_of_heat": 2.2}, {"branch": 3, "at": "q = (0, 0, 1/5)", "equivalent_wavevectors": 2, "frequency_cm-1": 49, "speed_km_per_s": 7.1, "lifetime_ps": 21, "percent_of_heat": 2.1}, {"branch": 3, "at": "q = (1/5, 0, −1/5)", "equivalent_wavevectors": 2, "frequency_cm-1": 67, "speed_km_per_s": 7.2, "lifetime_ps": 15, "percent_of_heat": 1.5}, {"branch": 3, "at": "q = (1/5, 1/15, 0)", "equivalent_wavevectors": 4, "frequency_cm-1": 75, "speed_km_per_s": 7.5, "lifetime_ps": 7.6, "percent_of_heat": 1.5}, {"branch": 3, "at": "q = (0, 1/15, 1/5)", "equivalent_wavevectors": 4, "frequency_cm-1": 71, "speed_km_per_s": 7.5, "lifetime_ps": 7.0, "percent_of_heat": 1.3}, {"branch": 3, "at": "q = (1/5, 1/15, −1/5)", "equivalent_wavevectors": 4, "frequency_cm-1": 88, "speed_km_per_s": 7.6, "lifetime_ps": 6.5, "percent_of_heat": 1.2}, {"branch": 1, "at": "q = (0, 0, 1/5)", "equivalent_wavevectors": 2, "frequency_cm-1": 32, "speed_km_per_s": 4.7, "lifetime_ps": 26, "percent_of_heat": 1.1}], "heat_capacity_weighted_anharmonic_linewidth_percent_of_frequency": 1.5, "cubic_forces_at_classical_thermal_displacements_percent_of_harmonic": 16, "four_phonon_percent_of_heat_carrying_phonons_scattering": 6, "tunnelling_percent_of_conductivity": 7}, "ground_state": {"method": "r²SCAN", "program": "dft", "energy_above_hull_meV_per_atom": 0, "magnetic_order": "none"}, "notes_on_the_results": {"notes": ["The direction of the lowest principal value lies 31° from the normal to a and b.", "The conductivity would be 7% higher without four-phonon scattering, and unchanged in the relaxation-time approximation.", "Our own correction for the longest sound waves, which phono3py's mesh samples poorly, gives 10% of the conductivity.", "A separate calculation of its harmonic spectrum, by frozen waves, found no imaginary mode at its own wavevectors.", "The remaining notes are on the crystal's structure and ground state.", "The ground state's bands, in r²SCAN, touch or overlap only slightly, and that functional can close a real gap."]}, "run_times": {"this_property": ["Drawing of randomly displaced supercells: 1 s on 4 vCPUs (AMD EPYC).", "r²SCAN single point, 132 runs: from 8 s (33 atoms, 45 k-points) to 66 s (55 atoms, 42 k-points) on 16 vCPUs, summing to 53 min.", "phono3py and FourPhonon, phonon Boltzmann transport with three-phonon scattering and randomly sampled four-phonon processes, after a fit of force constants to given forces (11 atoms, 750 three-phonon q-points): 4.2 min on 16 vCPUs (AMD EPYC).", "Together these used 15 vCPU-hours."]}}